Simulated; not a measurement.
{"formula": "LaIr", "space_group": "Cmcm", "property": "optical response and colour of a metal", "method": {"name": "r²SCAN", "program": "dft", "known_error": "In our tests on 21 metals, its reflectance near 633 nm missed the measured one by 4 percentage points in the median, but by 19 to 28 in copper, TiN and AuAl₂, and in an earlier test by 38 in VN."}, "notes": ["The spectrum is that of independent particles, without local fields or spin–orbit coupling. The free electrons' damping isn't calculated, but taken as 0.1 eV. The transitions between bands are smeared by 0.1 eV, and their lifetimes, which would smooth peaks and dips, are left out.", "A reflectance is a flat surface's at normal incidence, and the colour is that of its mirror reflection in daylight. They and ε are means over polarisations. The film is free-standing and has that mean ε, and the sunlight is AM1.5G. The sphere is far smaller than the wavelength, and a value for a range is a mean over photon energy.", "r²SCAN misplaces the f levels of La, so the transitions from or to them are unreliable.", "The lowest plasmon is taken as the first energy at which ε₁ rises through zero with an ε₂ under 2, or under 5 if that zero is sharp. The strongest peak of energy loss can lie far higher. Over 8 eV ε₁ often grazes zero, so the plasmon can be many eV wide, and another zero could have counted. Its energy hasn't been tested against measurement."], "values": {"unscreened_plasma_energy_of_free_electrons_eV": 2.13, "least_unscreened_plasma_energy_over_polarisations_eV": 1.48, "polarisation_of_plasmon_and_onset": "along c", "lowest_plasmon_eV": 10.89, "interband_onset_eV": null, "reflectance_percent": {"450 nm": 60, "550 nm": 62, "633 nm": 61, "650 nm": 61}, "permittivity_at_633_nm": {"ε1": 3.8, "ε2": 34}, "interband_ε2": {"0.5 eV": 38, "0.75 eV": 44, "1 eV": 45, "1.25 eV": 38, "1.5 eV": 38, "2 eV": 34, "3 eV": 18, "5 eV": 8.1}, "colour_CIELAB": {"L*": 83, "a*": -1, "b*": 2, "C*": 2}, "sunlight_absorbed_by_an_opaque_piece_percent": 39, "daylight_through_a_10_nm_film_percent": 14, "width_of_hyperbolic_range_eV": 0.0, "absorption_of_a_small_sphere_in_water_um2_per_um3": {"400 to 700 nm": 11, "700 to 1350 nm": 2.8}, "mean_interband_ε2_from_800_to_2500_nm": 41}, "structure": {"cell": {"a": 4.064, "b": 11.296, "c": 4.182}, "sites": [["La", "4c", 0, 0.1419, 0.25], ["Ir", "4c", 0, 0.418, 0.25]], "relaxed_in": "r²SCAN", "starting_structure": "a calculated one from the Alexandria database"}, "ground_state": {"method": "r²SCAN", "program": "dft", "energy_above_hull_meV_per_atom": 61, "magnetic_order": "none"}, "notes_on_the_results": {"notes": ["The free electrons' plasma energy is 2.13 eV (1.6 along a, 1.5 along b and 3.0 along c). The plasmon is given for light polarised along c, where the crystal conducts best. That polarisation's ε₁ first rises through zero at 0.31 eV, but with an ε₂ of 112 that is too damped to count as a plasmon. The lowest zero that is sharp, or has little loss, is the plasmon at 10.89 eV.", "Up to 8 eV, the mean ε₂ of the transitions between bands has a local peak of 46 at 0.9 eV. For light polarised along c, the ε₂ of the transitions between bands is already over 1 at 0.3 eV, the lowest energy that is looked at, so no onset is given. A clear window, in which it stays under 1 just above the plasmon, is looked for only where the plasmon lies under 5 eV.", "At 633 nm, by axis, ε is 2.0 + 32i along a, 17 + 34i along b and −7.5 + 37i along c. Depending on the polarisation, it reflects 60% along a, 57% along b and 67% along c, a contrast of 9 points by the unrounded values.", "The absorption of a small sphere of it in water has no strong, clear peak between 0.5 and 5 eV, but rises to 68 μm² per μm³ by 5 eV. The sphere's plasmon needs ε₁ near −3.5 and a small ε₂.", "From 1.54 eV to 2.58 eV, ε₁ is negative for one polarisation and positive for another, and that is the widest of several such stretches. But to count as hyperbolic it has to be larger in size than ε₂ in both, and no such range is 0.05 eV wide. Within that stretch it comes nearest at 2.08 eV, where ε is 0.00 + 30i along a, 13 + 34i along b and −13 + 34i along c.", "The remaining notes are on the crystal's structure and ground state.", "The crystal lies 61 meV per atom above another structure of this formula, one from Alexandria in space group P6_3/mmc."]}, "run_times": {"this_property": ["r²SCAN single point with independent-particle optics (4 atoms, 648 k-points, 324-point k-mesh for the optics, 91 bands, k·p interpolation between the k-points): 62 s on 4 vCPUs (Intel Xeon)."]}}